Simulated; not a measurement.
{"formula": "SrSi7P10", "space_group": "P1", "property": "surface energy and band edges", "of": {"face": "(0 1 0)", "terminations": ["half a plane of P, with P at 0.50 Å and P at 1.17 Å beneath it as cut", "half a plane of P, with SrSi at 0.63 Å beneath it as cut"]}, "method": {"name": "r²SCAN on a slab", "program": "dft"}, "notes": ["The cut leaves half of one plane on each side, and a face that ends in a whole plane can have very different values.", "The cut breaks 11.0 Sr–P (3.36 to 3.63 Å) and 5.0 Si–P (2.24 to 2.30 Å) bonds per nm², for the two new faces together.", "The slab's two sides differ, so its energy and stress are their means, and any pair of numbers is in the order of the terminations.", "The slab is bare and stoichiometric. A learned potential (PET-OMat) chose its cut."], "caution": "Some of these results are doubtful; see the notes after them.", "values": {"mean_surface_energy_J_per_m2": null, "ionisation_energy_eV": null, "electron_affinity_eV": null}, "structure": {"cell": {"a": 6.185, "b": 8.095, "c": 8.193, "alpha": 106.77, "beta": 99.14, "gamma": 105.19}, "sites": [["Sr", "1a", -0.0001, 0.0031, 0.0009], ["Si", "1a", 0.0431, 0.8233, 0.4481], ["Si", "1a", 0.2342, 0.5837, 0.0865], ["Si", "1a", 0.4197, 0.2963, 0.7406], ["Si", "1a", 0.4875, 0.6384, 0.5226], ["Si", "1a", 0.5702, 0.0096, 0.363], ["Si", "1a", 0.6662, 0.3803, 0.1713], ["Si", "1a", 0.9501, 0.4617, 0.6196], ["P", "1a", 0.1027, 0.3513, 0.8182], ["P", "1a", 0.2136, 0.7252, 0.6468], ["P", "1a", 0.28, 0.092, 0.4569], ["P", "1a", 0.3508, 0.4269, 0.2509], ["P", "1a", 0.443, 0.8462, 0.081], ["P", "1a", 0.5452, 0.1608, 0.9139], ["P", "1a", 0.6722, 0.5546, 0.7285], ["P", "1a", 0.7579, 0.9046, 0.5586], ["P", "1a", 0.8392, 0.2518, 0.3473], ["P", "1a", 0.9161, 0.6389, 0.1644]], "relaxed_in": "r²SCAN", "starting_structure": "a calculated one from the Open Quantum Materials Database", "slab": {"atoms": 108, "thickness_A": 22.0, "surface_cell": {"a": 8.19, "b": 12.37, "gamma": 99.1}}}, "ground_state": {"method": "r²SCAN", "program": "dft", "energy_above_hull_meV_per_atom": 0, "magnetic_order": "none"}, "notes_on_the_results": {"notes": ["As cut, the slab has an electric field inside, from a polar cut or from charge that passes between its sides, and it wasn't relaxed. Another termination of this face needn't have one. Such a field tilts a slab's levels, and makes its energy depend on its thickness. So its figures are unreliable, and none is given as a value.", "The remaining notes are on the crystal's structure and ground state.", "At its size, the gap in r²SCAN is typically 20 to 40% too narrow, by our tests, and can be under half the real one."], "on_the_method": {"known_error": "None applies, since it gives no value."}}, "run_times": {"this_property": ["The learned potential PET-OMat, first guess at the structure, which DFT may not use (18 atoms): 8 s on 4 vCPUs (Intel Xeon).", "The learned potential PET-OMat, screening and relaxations of candidate slabs, 5 runs (at most 128 atoms): from 73 s (1 face) to 13 min (20 faces) on 16 vCPUs, summing to 19 min.", "r²SCAN single point, 32 runs: from 9 s (18 atoms, 54 k-points) to 6.2 min (108 atoms, 27 k-points, cell with vacuum) on 16 vCPUs (AMD EPYC), summing to 66 min.", "r²SCAN single point (18 atoms, 36 k-points): 25 s on 4 vCPUs (AMD EPYC).", "r²SCAN relaxation in a fixed cell, 3 runs (cell with vacuum): from 47 s (72 atoms, 4 k-points, 9 steps) to 3.9 min (108 atoms, 15 k-points, 8 steps) on 16 vCPUs (AMD EPYC), summing to 6.8 min.", "HSE06 single point with band energies (18 atoms, 45 k-points, bands at 5 k-points): 31 s on 32 vCPUs (AMD EPYC).", "r²SCAN single point with band energies (18 atoms, 45 k-points, bands at 1 k-point): 8 s on 16 vCPUs (AMD EPYC).", "r²SCAN single point with band energies (18 atoms, 36 k-points, bands at 1 k-point): 25 s on 4 vCPUs (AMD EPYC).", "HSE06 single point (72 atoms, 6 k-points, cell with vacuum): 47 min on 16 vCPUs (AMD EPYC).", "Together these used 37 vCPU-hours.", "These runs were for 8 cuts of its faces together."]}}